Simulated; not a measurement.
{"formula": "C2H8NO5P", "space_group": "P2_1/c", "property": "electric field gradients and quadrupole couplings", "method": {"name": "r²SCAN+rVV10", "program": "dft", "known_error": "In our tests on 74 crystals, 83 quadrupole couplings of various elements lay typically 10% from the measured ones, and within 25% four times in five, though small ones can be far off."}, "notes": ["The gradients are for atoms at rest. Vzz is the tensor's principal value of largest size. A coupling is the size of eQVzz/h, for the isotope's tabulated quadrupole moment Q (Stone, IAEA, INDC(NDS)-0833, 2021). A site's number counts its element's sites in the structure's order.", "Our tests had no ²H, and no ¹⁴N in a molecule. Where water or a CH₃, NH₃ or NH₄ group turns, a measured coupling is an average, and can be far smaller.", "The remaining notes are on the crystal's structure and ground state.", "In a crystal of molecules, the gap in r²SCAN+rVV10 was typically 35 to 45% narrower than by G₀W₀ in our tests."], "caution": "Some of these results are doubtful; see the notes after them.", "structure": {"cell": {"a": 7.041, "b": 9.86, "c": 8.816, "beta": 100.4}, "sites": [["C", "4e", 0.1562, 0.1747, 0.4746], ["C", "4e", 0.1802, 0.1854, 0.0413], ["H", "4e", 0.0318, 0.5592, 0.1534], ["H", "4e", 0.0485, 0.1514, 0.0783], ["H", "4e", 0.1793, 0.6491, 0.7697], ["H", "4e", 0.2885, 0.7422, 0.4042], ["H", "4e", 0.3005, 0.1837, 0.1386], ["H", "4e", 0.3006, 0.5854, 0.93], ["H", "4e", 0.4242, 0.6583, 0.8092], ["H", "4e", 0.4587, 0.5969, 0.5823], ["P", "4e", 0.2293, 0.0645, 0.8976], ["O", "4e", 0.0228, 0.6484, 0.0942], ["O", "4e", 0.0644, 0.0655, 0.7631], ["O", "4e", 0.273, 0.5714, 0.4773], ["O", "4e", 0.2914, 0.0962, 0.4786], ["O", "4e", 0.4164, 0.1199, 0.8424], ["N", "4e", 0.2997, 0.6645, 0.8535]], "relaxed_in": "r²SCAN+rVV10", "starting_structure": "a measured one from the Crystallography Open Database"}, "values": {"sites": {"C1": {"Vzz_1e21_V_per_m2": 3.78, "asymmetry": 0.78}, "C2": {"Vzz_1e21_V_per_m2": 0.8, "asymmetry": 0.88}, "H1": {"Vzz_1e21_V_per_m2": 2.14, "asymmetry": 0.15, "isotope": "2H", "quadrupole_coupling_size_MHz": 0.148, "highest_NQR_line_MHz": 0.116}, "H2": {"Vzz_1e21_V_per_m2": 2.72, "asymmetry": 0.03, "isotope": "2H", "quadrupole_coupling_size_MHz": 0.188, "highest_NQR_line_MHz": 0.143}, "H3": {"Vzz_1e21_V_per_m2": 2.86, "asymmetry": 0.03, "isotope": "2H", "quadrupole_coupling_size_MHz": 0.198, "highest_NQR_line_MHz": 0.15}, "H4": {"Vzz_1e21_V_per_m2": 2.71, "asymmetry": 0.02, "isotope": "2H", "quadrupole_coupling_size_MHz": 0.187, "highest_NQR_line_MHz": 0.141}, "H5": {"Vzz_1e21_V_per_m2": 2.77, "asymmetry": 0.03, "isotope": "2H", "quadrupole_coupling_size_MHz": 0.192, "highest_NQR_line_MHz": 0.145}, "H6": {"Vzz_1e21_V_per_m2": 2.83, "asymmetry": 0.02, "isotope": "2H", "quadrupole_coupling_size_MHz": 0.195, "highest_NQR_line_MHz": 0.148}, "H7": {"Vzz_1e21_V_per_m2": 3.05, "asymmetry": 0.03, "isotope": "2H", "quadrupole_coupling_size_MHz": 0.211, "highest_NQR_line_MHz": 0.159}, "H8": {"Vzz_1e21_V_per_m2": 1.97, "asymmetry": 0.17, "isotope": "2H", "quadrupole_coupling_size_MHz": 0.136, "highest_NQR_line_MHz": 0.108}, "P": {"Vzz_1e21_V_per_m2": 3.58, "asymmetry": 0.5}, "O1": {"Vzz_1e21_V_per_m2": 12.4, "asymmetry": 0.2, "isotope": "17O", "quadrupole_coupling_size_MHz": 7.71, "highest_NQR_line_MHz": 2.29}, "O2": {"Vzz_1e21_V_per_m2": 7.76, "asymmetry": 0.27, "isotope": "17O", "quadrupole_coupling_size_MHz": 4.8, "highest_NQR_line_MHz": 1.42}, "O3": {"Vzz_1e21_V_per_m2": 7.99, "asymmetry": 0.24, "isotope": "17O", "quadrupole_coupling_size_MHz": 4.95, "highest_NQR_line_MHz": 1.47}, "O4": {"Vzz_1e21_V_per_m2": -14.1, "asymmetry": 0.21, "isotope": "17O", "quadrupole_coupling_size_MHz": 8.72, "highest_NQR_line_MHz": 2.59}, "O5": {"Vzz_1e21_V_per_m2": 10.4, "asymmetry": 0.84, "isotope": "17O", "quadrupole_coupling_size_MHz": 6.43, "highest_NQR_line_MHz": 1.74}, "N": {"Vzz_1e21_V_per_m2": 0.46, "asymmetry": 0.4, "Vzz_axis": "towards a neighbouring H", "isotope": "14N", "quadrupole_coupling_size_MHz": 0.227, "highest_NQR_line_MHz": 0.193}}}, "ground_state": {"method": "r²SCAN+rVV10", "program": "dft", "energy_above_hull_meV_per_atom": 91, "magnetic_order": "none"}, "notes_on_the_results": {"notes": ["By Löwdin's projections, N's p orbital along the axis of Vzz holds 1.40 electrons, and the two across it 1.42 each on average. These counts move charge from anions to cations, so they compare only between sites with like neighbours, and to about 0.03 electron. In our tests an imbalance of under 0.2 electron followed the gradient poorly.", "Where the asymmetry is near 1, Vzz's sign and axis say little.", "The remaining notes are on the crystal's structure and ground state.", "Its volume ends 6% smaller than in the measured structure from which it began. The calculation leaves out thermal and zero-point expansion."]}, "run_times": {"this_property": ["r²SCAN+rVV10 single point with electric field gradients (68 atoms, 72 k-points): 20 s on 16 vCPUs (AMD EPYC).", "r²SCAN+rVV10 single point (68 atoms, 72 k-points): 36 s on 16 vCPUs (AMD EPYC).", "Together these used 15 vCPU-minutes."]}}